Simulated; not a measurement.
{"formula": "LaPd4In2Sn", "space_group": "R-3m", "property": "Mössbauer parameters", "of": {"nucleus": "119Sn"}, "method": {"name": "r²SCAN", "program": "dft", "known_error": "In our tests its isomer shifts missed 27 measured ones by 0.12 mm/s on average, and its splittings were typically a quarter off, and too large for tin(II)."}, "notes": ["The parameters are for atoms at rest. Velocities are for the γ ray of 23.87 keV. The splitting has the sign of eQVzz, for the excited level's tabulated quadrupole moment Q of −132 mb (Stone, IAEA, INDC(NDS)-0833, 2021).", "The isomer shift is against CaSnO₃ or SnO₂, from the density at the nucleus by a straight line that is fitted to the measured shifts of 27 sites. How well it ranks similar crystals hasn't been tested.", "Spin–orbit coupling is left out, which can move the gradients at and beside In and Sn. In our tests it moved some heavy elements' by next to nothing, and Bi's in Bi₂Se₃ by over half."], "values": {"sites": {"Sn": {"isomer_shift_mm_per_s": 1.65, "quadrupole_splitting_mm_per_s": -0.37, "Vzz_1e21_V_per_m2": 4.47, "asymmetry": 0, "Vzz_axis": "along c (towards a neighbouring Pd)"}}}, "structure": {"cell": {"a": 4.557, "c": 27.233}, "sites": [["La", "3a", 0, 0, 0], ["Pd", "6c", 0, 0, 0.1356], ["Pd", "6c", 0, 0, 0.4008], ["In", "6c", 0, 0, 0.2453], ["Sn", "3b", 0, 0, 0.5]], "relaxed_in": "r²SCAN", "starting_structure": "a calculated one from the Alexandria database"}, "ground_state": {"method": "r²SCAN", "program": "dft", "energy_above_hull_meV_per_atom": 111, "magnetic_order": "none"}, "notes_on_the_results": {"notes": ["By Löwdin's projections, Sn's valence shell holds 1.32 s and 2.60 p electrons, of which the p orbital along the axis of Vzz holds 0.80 electrons, and the two across it 0.90 each on average. These counts move charge from anions to cations, so they compare only between sites with like neighbours, and to about 0.03 electron. In our tests an imbalance of under 0.2 electron followed the gradient poorly. In a few test crystals an s electron was worth about +3.6 mm/s of shift, and a p electron −0.4."]}, "run_times": {"this_property": ["r²SCAN single point with electric field gradients, 2 runs (8 atoms): 5 s (1,372 k-points) and 11 s (2,700 k-points) on 16 vCPUs (AMD EPYC).", "r²SCAN single point (8 atoms, 578 k-points): 15 s on 4 vCPUs (AMD EPYC).", "Together these used 5.3 vCPU-minutes."]}}